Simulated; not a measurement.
{"formula": "V2Ni3Ru3", "space_group": "Pmmm", "property": "relaxed structure and formation energy", "method": {"name": "r²SCAN", "program": "dft", "known_error": "On magnetic metals in our tests, it missed measured formation enthalpies by 0.08 eV per atom and volumes by 2% on average. Its competing phases and elements may have used any of our builds. Put on one zero, their energies agreed within 0.13 meV per atom in nine of ten, but about one magnetic run in fifty ended in another state."}, "notes": ["A learned potential took the relaxation's first steps, and DFT finished it. No distortion of lower symmetry was looked for, except any that an order of spins or orbitals brings, so the crystal may be unstable against one.", "The hull is built from a list of measured and predicted phases of these elements, in the same method. Most of those were relaxed by a learned potential and then loosely by DFT, which in a few left the potential's cell as it was.", "In our tests the cohesive energies of 22 transition metals missed by 0.4 eV per atom on average, and a compound carries its elements' errors in proportion.", "The states at the Fermi level are averaged over about 0.1 eV.", "A label such as Ni1 counts that element's sites, in the structure's order.", "The formation energy is relative to bcc V, ferromagnetic fcc Ni and hcp Ru.", "Our list of phases has no other structure of this formula, so none was compared."], "caution": "Some of these results are doubtful; see the notes after them.", "structure": {"cell": {"a": 3.672, "b": 3.768, "c": 7.037}, "sites": [["V", "2q", 0, 0, 0.2472], ["Ni", "1e", 0, 0.5, 0], ["Ni", "2t", 0.5, 0.5, 0.2442], ["Ru", "1b", 0.5, 0, 0], ["Ru", "1d", 0.5, 0, 0.5], ["Ru", "1g", 0, 0.5, 0.5]], "relaxed_in": "r²SCAN", "before_relaxation": {"source": "a guess, made by putting other elements into a known structure and scaling its cell", "space_group": "Pmmm", "cell": {"a": 3.713, "b": 3.756, "c": 7.232}, "sites": [["V", "2q", 0, 0, 0.2473], ["Ni", "1e", 0, 0.5, 0], ["Ni", "2t", 0.5, 0.5, 0.2457], ["Ru", "1b", 0.5, 0, 0], ["Ru", "1d", 0.5, 0, 0.5], ["Ru", "1g", 0, 0.5, 0.5]]}}, "values": {"formation_energy_eV_per_atom": -0.185, "energy_above_hull_meV_per_atom": 23, "cohesive_energy_eV_per_atom": 5.46, "band_gap_eV": 0.0, "states_at_fermi_level_per_eV_per_atom": 0.67, "unenhanced_sommerfeld_coefficient_mJ_per_K2_per_mol_of_atoms": 1.57, "density_g_per_cm3": 9.91, "volume_Å3_per_atom": 12.17, "magnetic_order": "antiferromagnetic", "kind_of_order_is_decided_in_this_method": false, "net_moment_μB_per_formula_unit": 0.0, "dimensions_of_bonding": 3, "is_polar": false, "nearest_neighbours_Å": {"Ni–Ni": 2.51, "V–Ru": 2.53, "Ni–Ru": 2.55}, "neighbours": {"V": "6 Ru (2 at 2.53, 2 at 2.56 and 2 at 2.59 Å) and 6 Ni (2 at 2.56 and 4 at 2.63 Å) [cuboctahedron]", "Ni1": "4 Ni at 2.51 Å, 4 V at 2.56 Å and 4 Ru at 2.63 Å [cuboctahedron]", "Ni2": "2 Ni at 2.51 Å, 6 Ru (2 at 2.55, 2 at 2.57 and 2 at 2.61 Å) and 4 V at 2.63 Å [cuboctahedron]", "Ru1": "4 V at 2.53 Å and 8 Ni (4 at 2.55 and 4 at 2.63 Å) [cuboctahedron]", "Ru2": "4 V at 2.56 Å, 4 Ni at 2.61 Å and 4 Ru at 2.63 Å [cuboctahedron]", "Ru3": "4 Ni at 2.57 Å, 4 V at 2.59 Å and 4 Ru at 2.63 Å [cuboctahedron]"}, "shortest_distances_of_other_pairs_Å": {"V–V": 3.48}, "lowest_mixture_of_other_formulas": [{"formula": "VNi3", "space_group": "I4/mmm", "share_of_atoms": 0.5, "formation_energy_eV_per_atom": -0.223, "structure_is_from": "the Materials Project"}, {"formula": "V3Ru5", "space_group": "Pbam", "share_of_atoms": 0.333, "formation_energy_eV_per_atom": -0.29, "structure_is_by_analogy": true}, {"formula": "Ru", "share_of_atoms": 0.167}], "energy_above_that_mixture_meV_per_atom": 23}, "notes_on_the_results": {"notes": ["The magnetic order is undecided, since the lowest states are too close to rank with confidence. DFT often gives a metal weak moments that the real one lacks, so this one's may not be real."]}, "run_times": {"relaxation_and_ground_state": ["The learned potential PET-OMat, first guess at the structure, which DFT may not use (8 atoms): 9 s on 4 vCPUs (AMD EPYC).", "r²SCAN single point, 6 runs (8 atoms): from 13 s (100 k-points, spin-polarised) to 23 s (448 k-points, spin-polarised, light settings) on 4 vCPUs (AMD EPYC), summing to 1.9 min.", "r²SCAN single point, 10 runs (spin-polarised): from 14 s (16 atoms, 224 k-points, light settings) to 32 s (16 atoms, 243 k-points, light settings) on 16 vCPUs (AMD EPYC), summing to 3.6 min.", "r²SCAN relaxation, 3 runs (8 atoms, spin-polarised): from 19 s (392 k-points, 5 steps) to 25 s (924 k-points, 4 steps) on 16 vCPUs (AMD EPYC), summing to 66 s.", "r²SCAN single point with band energies (16 atoms, 462 k-points, bands at 224 k-points, spin-polarised): 54 s on 16 vCPUs (AMD EPYC).", "Together these used 98 vCPU-minutes."]}}